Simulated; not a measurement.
{"formula": "CuPd2Cl6", "space_group": "C2/c", "property": "magnetic ground state among collinear orders", "method": {"name": "r²SCAN+U+rVV10 (U = 3 eV on Cu)", "program": "dft", "known_error": "It can choose the wrong order, or give one to a crystal that really has none, and on three antiferromagnets of divalent Cu in our tests, r²SCAN with a U made the strongest coupling 1.3 to 1.9 times the measured one. Its competing phases and elements may have used any of our builds. Put on one zero, their energies agreed within 0.13 meV per atom in nine of ten, but about one magnetic run in fifty ended in another state."}, "notes": ["The moments are spins alone, and a site's is that within a sphere whose radius is about 0.4 of its atom's shortest bond.", "A label such as Cl2 counts that element's sites, in the structure's order.", "In our tests on five chlorides and bromides, the gap in r²SCAN with a U was up to 1.5 eV too narrow.", "Where Cu is beyond divalent, the gap and the moments can be false: r²SCAN with a U gave both to LaCuO₃, whose films are paramagnetic metals (Wang et al., arXiv:2504.07369, 2025)."], "caution": "Some of these results are doubtful; see the notes after them.", "structure": {"cell": {"a": 7.487, "b": 10.779, "c": 10.106, "beta": 99.11}, "sites": [["Cu", "4e", 0, 0.0477, 0.25], ["Pd", "8f", 0.1, 0.3916, 0.1087], ["Cl", "8f", 0.0969, 0.3942, 0.594], ["Cl", "8f", 0.1066, 0.1777, 0.1038], ["Cl", "8f", 0.1947, 0.1006, 0.6967]], "relaxed_in": "r²SCAN+U+rVV10 (U = 3 eV on Cu)", "starting_structure": "a calculated one from the Alexandria database"}, "values": {"magnetic_order": "antiferromagnetic", "kind_of_order_is_decided_in_this_method": true, "net_moment_μB_per_formula_unit": 0.0, "site_moments_μB": {"Cu": [0.47, -0.47], "Pd": [0.05, -0.05], "Cl2": [0.07, -0.07], "Cl3": [0.08, -0.08]}, "list_of_orders": [{"order": "the ground state's order (spins opposed in all of the Cu–Cu pairs at 5.16 Å and none at 6.56 Å)", "energy_meV_per_magnetic_atom": -4.3}, {"order": "spins opposed in half of the Cu–Cu pairs at 5.16 Å and half at 6.56 Å", "energy_meV_per_magnetic_atom": -3.5}, {"order": "spins opposed in none of the Cu–Cu pairs at 5.16 Å and half at 6.56 Å", "energy_meV_per_magnetic_atom": -3.2}, {"order": "spins opposed in half of the Cu–Cu pairs at 5.16 Å and none at 6.56 Å", "energy_meV_per_magnetic_atom": -2.2}, {"order": "parallel spins", "energy_meV_per_magnetic_atom": 0}]}, "ground_state": {"method": "r²SCAN+U+rVV10", "program": "dft", "energy_above_hull_meV_per_atom": 60}, "notes_on_the_results": {"notes": ["By their coarse meshes of k-points, the list's energies can be several meV off.", "The crystal's relaxation moved far from the starting structure.", "Spins are opposed in all of the Cu–Cu pairs at 5.16 Å and in none at 6.56 Å. The spins form alternating (001) layers, 5.0 Å apart.", "This is the lowest state found from 16 collinear starts. The list's distances and energies, per Cu, are from rougher runs with fewer k-points, on the structure relaxed from parallel spins. With the full k-points, and relaxed only where that promised a gain, this state lies 4.3 meV per Cu below parallel spins. Relaxing this order promised next to no gain, so its structure is the one to which the parallel start relaxed. The list leaves out further states, from −1.2 up.", "The electrons with a U may settle in several states, and this is the lowest that a search found in this cell."]}}